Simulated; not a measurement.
{"formula": "V6Mo5As", "space_group": "Immm", "property": "optical response and colour of a metal", "method": {"name": "r²SCAN", "program": "dft", "known_error": "In our tests on 21 metals, its reflectance near 633 nm missed the measured one by 4 percentage points in the median, but by 19 to 28 in copper, TiN and AuAl₂, and in an earlier test by 38 in VN."}, "notes": ["The spectrum is that of independent particles, without local fields or spin–orbit coupling. The free electrons' damping isn't calculated, but taken as 0.1 eV. The transitions between bands are smeared by 0.1 eV, and their lifetimes, which would smooth peaks and dips, are left out.", "A reflectance is a flat surface's at normal incidence, and the colour is that of its mirror reflection in daylight. They and ε are means over polarisations. The film is free-standing and has that mean ε, and the sunlight is AM1.5G. The sphere is far smaller than the wavelength, and a value for a range is a mean over photon energy. The dip is the lowest clear local minimum from 390 to 750 nm, and its place is only rough.", "The lowest plasmon is taken as the first energy at which ε₁ rises through zero with an ε₂ under 2, or under 5 if that zero is sharp. The strongest peak of energy loss can lie far higher. Over 8 eV ε₁ often grazes zero, so the plasmon can be many eV wide, and another zero could have counted. Its energy hasn't been tested against measurement."], "values": {"unscreened_plasma_energy_of_free_electrons_eV": 3.45, "least_unscreened_plasma_energy_over_polarisations_eV": 3.19, "polarisation_of_plasmon_and_onset": "along b", "lowest_plasmon_eV": 12.74, "interband_onset_eV": null, "reflectance_percent": {"450 nm": 59, "550 nm": 58, "633 nm": 61, "650 nm": 61}, "permittivity_at_633_nm": {"ε1": 1.7, "ε2": 34}, "dip_in_reflectance": {"wavelength_nm": 520, "reflectance_percent": 58}, "interband_ε2": {"0.5 eV": 95, "0.75 eV": 81, "1 eV": 62, "1.25 eV": 50, "1.5 eV": 42, "2 eV": 33, "3 eV": 28, "5 eV": 15}, "colour_CIELAB": {"L*": 81, "a*": 2, "b*": 0, "C*": 2}, "sunlight_absorbed_by_an_opaque_piece_percent": 36, "daylight_through_a_10_nm_film_percent": 14, "width_of_hyperbolic_range_eV": 0.0, "absorption_of_a_small_sphere_in_water_um2_per_um3": {"400 to 700 nm": 8.4, "700 to 1350 nm": 3.1}, "mean_interband_ε2_from_800_to_2500_nm": 64}, "structure": {"cell": {"a": 4.314, "b": 6.122, "c": 12.928}, "sites": [["V", "4g", 0, 0.2403, 0], ["V", "8l", 0, 0.2521, 0.3315], ["Mo", "2b", 0, 0.5, 0.5], ["Mo", "4i", 0, 0, 0.1688], ["Mo", "4j", 0.5, 0, 0.339], ["As", "2c", 0.5, 0.5, 0]], "relaxed_in": "r²SCAN", "starting_structure": "a calculated one from the Alexandria database"}, "ground_state": {"method": "r²SCAN", "program": "dft", "energy_above_hull_meV_per_atom": 90, "magnetic_order": "none"}, "notes_on_the_results": {"notes": ["The free electrons' plasma energy is 3.45 eV (3.4 along a, 3.7 along b and 3.2 along c). The plasmon is given for light polarised along b, where the crystal conducts best. That polarisation's ε₁ first rises through zero at 0.55 eV, but with an ε₂ of 90 that is too damped to count as a plasmon. The lowest zero that is sharp, or has little loss, is the plasmon at 12.74 eV.", "For light polarised along b, the ε₂ of the transitions between bands is already over 1 at 0.3 eV, the lowest energy that is looked at, so no onset is given. A clear window, in which it stays under 1 just above the plasmon, is looked for only where the plasmon lies under 5 eV.", "At 633 nm, by axis, ε is 3.0 + 31i along a, −0.60 + 35i along b and 2.7 + 35i along c. Depending on the polarisation, it reflects 59% along a, 63% along b and 61% along c, a contrast of 3 points by the unrounded values.", "The absorption of a small sphere of it in water has no strong, clear peak between 0.5 and 5 eV, but rises to 29 μm² per μm³ by 5 eV. The sphere's plasmon needs ε₁ near −3.5 and a small ε₂.", "From 0.73 eV to 1.30 eV, ε₁ is negative for one polarisation and positive for another, and that is the widest of several such stretches. But to count as hyperbolic it has to be larger in size than ε₂ in both, and no such range is 0.05 eV wide. Within that stretch it comes nearest at 0.84 eV, where ε is −5.2 + 71i along a, 11 + 77i along b and 1.2 + 83i along c."]}, "run_times": {"this_property": ["r²SCAN single point with independent-particle optics (12 atoms, 360 k-points, 180-point k-mesh for the optics, 191 bands, k·p interpolation between the k-points): 3.7 min on 4 vCPUs (Intel Xeon)."]}}